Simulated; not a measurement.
{"formula": "Ti2RuAl3", "space_group": "P6_3/mmc", "property": "orbital make-up of the electronic states", "method": {"name": "r²SCAN, with Löwdin's projections of the states", "program": "our DFT code", "known_error": "In our tests on 61 crystals, our DFT code and VASP agreed within 0.05 eV on a centre and 1 point on a share nine times in ten, but another choice of orbitals often changes a share by 10 to 60% of itself, and typically moves a centre by 0.1 eV, or by 0.3 for an early metal's d and 0.7 for a metal's p."}, "notes": ["Our DFT code projects the states on free atoms' orbitals, made orthogonal by Löwdin's method, and our own script averages over energy, so counts and shares are approximate.", "A shell's centre is the mean energy of the middle 80% of its filled states, over all its element's atoms, and its marks are the means around their 10% and 90% points. Its count includes its share of the bonds, so a formally empty shell has one too.", "Energies are from the Fermi level, and states are counted down to −12 eV, or −17 for Ti 3d and Al 3p. A shell may have gaps between its marks, so its centre is a mean and needn't be a level. Weight in a distant band can pull a mark far out, and the centre too.", "Densities of states are of both spins, and are converged to about 5%, except beside narrow peaks and in dips. Those at the Fermi level are averaged over about 0.1 eV, so beside a steep edge they take in its tail.", "The rest of the states lies in shells that aren't named, such as most elements' outer s, or in no orbital, as between the atoms. Most metals' empty p shells aren't projected on, so their neighbours' counts and shares take in part of that weight."], "caution": "The crystal's structure or ground state is in some doubt; see the notes after the results.", "values": {"filled_shells": {"Ti 3d": {"electrons_per_atom": 2.8, "centre_eV": -1.44, "lower_mark_eV": -3.9, "upper_mark_eV": -0.3}, "Ru 4d": {"electrons_per_atom": 7.5, "centre_eV": -2.61, "lower_mark_eV": -4.5, "upper_mark_eV": -1.1}, "Al 3p": {"electrons_per_atom": 2.4, "centre_eV": -3.48, "lower_mark_eV": -7.3, "upper_mark_eV": -0.9}}, "states_at_the_fermi_level_per_eV_per_atom": 0.62, "mean_states_per_eV_per_atom_in_ranges_from_the_fermi_level": {"−1.5 to 0 eV": 0.73, "−0.3 to 0 eV": 0.62, "0 to 0.3 eV": 0.99, "0 to 1.5 eV": 0.77}, "shares_at_the_fermi_level_percent": {"Ti 3d": 61, "Ru 4d": 20, "Al 3p": 12, "the rest": 7}, "states_at_the_fermi_level_per_eV_per_atom_of_its_element": {"Ti 3d": 1.14, "Ru 4d": 0.74, "Al 3p": 0.15}}, "structure": {"cell": {"a": 5.111, "c": 8.18}, "sites": [["Ti", "4f", "1/3", "2/3", 0.0561], ["Ru", "2a", 0, 0, 0], ["Al", "6h", 0.8323, 0.6646, 0.25]], "relaxed_in": "r²SCAN", "starting_structure": "a calculated one from the Alexandria database"}, "ground_state": {"method": "r²SCAN", "program": "our DFT code", "energy_above_hull_meV_per_atom": 64, "magnetic_order": "ferromagnetic"}, "notes_on_the_results": {"notes": ["Within 1.5 eV of the Fermi level the density of states, per eV and atom and averaged over about 0.1 eV, is highest (1.08) at +0.25 eV. Within 1.5 eV of the Fermi level it is lowest (0.43) at the lower end of that range.", "The remaining notes are on the crystal's structure and ground state.", "DFT often gives a metal weak moments that the real one lacks, so this one's may not be real."]}, "run_times": {"this_property": ["Our DFT code, r²SCAN single point with density of states (12 atoms, 320 k-points, 1,800-point k-mesh for the density of states, spin-polarised): 21 s on 16 vCPUs (AMD EPYC)."]}}